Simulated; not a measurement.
{"formula": "Ti2Mn3Co", "space_group": "R-3m", "property": "Bader charges", "method": {"name": "r²SCAN, with Bader's analysis of the density", "program": "our DFT code", "known_error": "In our tests on over 100 crystals, our DFT code's and VASP's mean charges of an element differed by 0.01 e in the median, and by about 0.3 e at most, in perchlorates, where our DFT code's match a calculation with all the electrons."}, "notes": ["A Bader charge is not an oxidation state: in a salt it's usually smaller, and in an alloy it also counts how the atoms share the space.", "Our own script averages the atoms' charges, and gives any maximum of the density on a bond between two like atoms of a non-metal or metalloid to those atoms.", "Electrons between the atoms, as in an electride, count as an atom's unless the density has a maximum there.", "The remaining notes are on the crystal's structure and ground state.", "r²SCAN puts the magnetic metals Cr, Fe and Co too low in energy beside many of their compounds, so one that has been made can seem unstable, most of all where that element is among its competing phases.", "r²SCAN can give a metal moments that are too large, or that the real one lacks, and can choose the wrong order.", "r²SCAN's large moments on Mn made several metals' volumes over 5% too large in our tests."], "values": {"mean_charges_e": {"Ti": 1.16, "Mn": -0.44, "Co": -1.02}, "mean_basin_volumes_Å3": {"Ti": 11.8, "Mn": 15.1, "Co": 15.9}}, "structure": {"cell": {"a": 5.04, "c": 11.57}, "sites": [["Ti", "6c", 0, 0, 0.3756], ["Mn", "9d", 0.5, 0, 0.5], ["Co", "3a", 0, 0, 0]], "relaxed_in": "r²SCAN", "starting_structure": "a calculated one from the Alexandria database"}, "ground_state": {"method": "r²SCAN", "program": "our DFT code", "energy_above_hull_meV_per_atom": 34, "magnetic_order": "ferrimagnetic"}, "run_times": {"this_property": ["Our DFT code, r²SCAN single point with Bader charges (6 atoms, 10×10×10 k-mesh, spin-polarised): 65 s on 4 vCPUs (AMD EPYC)."]}}